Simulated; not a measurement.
{"formula": "Gd2GeI2", "space_group": "P-3m1", "property": "magnetic ground state among collinear orders", "method": {"name": "r²SCAN+rVV10", "program": "dft", "known_error": "On compounds whose moments are Gd's in our tests, it told rightly whether a magnet has a net moment or is an antiferromagnet in 74 of 88, and gave a net moment to 14 of the 68 antiferromagnets. Its competing phases and elements may have used any of our builds. Put on one zero, their energies agreed within 0.13 meV per atom in nine of ten, but about one magnetic run in fifty ended in another state."}, "notes": ["The moments are spins alone, and a site's is that within a sphere whose radius is about 0.4 of its atom's shortest bond.", "The values with spin–orbit coupling rest on a further run, with no atom moved and the spins started along c. All the others leave it out."], "caution": "Some of these results are doubtful; see the notes after them.", "structure": {"cell": {"a": 4.253, "c": 10.645}, "sites": [["Gd", "2d", "1/3", "2/3", 0.1484], ["Ge", "1a", 0, 0, 0], ["I", "2d", "1/3", "2/3", 0.6627]], "relaxed_in": "r²SCAN+rVV10", "starting_structure": "a calculated one from the Open Quantum Materials Database"}, "values": {"magnetic_order": "antiferromagnetic", "kind_of_order_is_decided_in_this_method": true, "net_moment_μB_per_formula_unit": 0.0, "site_moments_μB": {"Gd": [7.06, -7.06]}, "with_spin_orbit": {"sizes_of_spin_moments_μB": {"Gd": 7.03}}, "without_it_on_the_same_k_points": {"sizes_of_spin_moments_μB": {"Gd": 7.06}}, "list_of_orders": [{"order": "the ground state's order (spins opposed in 1/3 of the Gd–Gd pairs at 4.00 Å and 1/3 at 7.88 Å)", "energy_meV_per_magnetic_atom": -15.0}, {"order": "spins opposed in 1/3 of the Gd–Gd pairs at 4.00 Å and 2/3 at 7.88 Å", "energy_meV_per_magnetic_atom": -15.0}, {"order": "spins opposed in all of the Gd–Gd pairs at 4.00 Å and all at 7.88 Å", "energy_meV_per_magnetic_atom": -13.3}, {"order": "spins opposed in all of the Gd–Gd pairs at 4.00 Å and none at 7.88 Å", "energy_meV_per_magnetic_atom": -13.2}, {"order": "parallel spins", "energy_meV_per_magnetic_atom": 0}]}, "ground_state": {"method": "r²SCAN+rVV10", "program": "dft", "energy_above_hull_meV_per_atom": 0}, "notes_on_the_results": {"notes": ["By their coarse meshes of k-points, the list's energies can be several meV off.", "Spins are opposed in 1/3 of the Gd–Gd pairs at 4.00 Å and in 2/3 at 4.25 Å. The spins form (100) layers 1.2 to 2.5 Å apart, two up and two down.", "This is the lowest state found from eight collinear starts. The list's distances and energies, per Gd, are from rougher runs with fewer k-points, on the structure relaxed from parallel spins. With the two compared states relaxed and with the full k-points, this state lies 14.3 meV per Gd below parallel spins. The list leaves out further states, from −6.1 up. In the list, the state at 0 is a metal.", "In r²SCAN+rVV10, a gap as narrow as this crystal's is often half the real one, or less."]}}